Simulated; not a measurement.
{"series": "Loss of thf from MCp(CO)(thf) as a neutral molecule, in the gas", "what_changes": "the central atom, M", "about": "These values are gathered from the members' own records, and the series may have further members that aren't given here. A pair of members is compared in the methods that have both. The methods disagree on it if two put it in opposite orders, each by more than any stated margin, and it's otherwise too close to tell if one is within that margin. Signs are counted likewise. A percentage is null where the mean size is within the margin. Agreement between methods doesn't show that they're right.", "quantities": [{"quantity": "the reaction's enthalpy at 298 K, in kJ/mol", "methods_and_checks": ["Single points, in Gaussian bases, on PBE0-D3(BJ) structures, with shared vibrational and spin–orbit terms. CCSD(T) is in a triple-zeta basis, with MP2's correction to quadruple zeta. A member may never have been made. The check that follows covers only the members that are marked as within it. On 25 measured binding enthalpies of neutral ligands (mostly CO on transition metals, and amines and ethers on group 13), ωB97M-V is off by a mean of 13 kJ/mol (12%), and misses the marks that were set beforehand."], "members": [{"member": "CoCp(CO)(thf)", "note": "It's within the check. The methods disagree on the spin of CoCp(CO)(thf): the broken-symmetry singlet (a mixture of spins, with ⟨S²⟩ = 0.33 in ωB97M-V) is lower in ωB97M(2). Every value is for the triplet.", "ωB97M-V": 45.7, "PBE0-D3(BJ)": 38.8, "r²SCAN-D4": 42.1, "ωB97M(2)": 42.1}, {"member": "RhCp(CO)(thf)", "note": "The DFT code warned of RhCp(CO) in r²SCAN-D4 (changed spin), so that method's value is less sure. In ωB97M-V the triplet of RhCp(CO) is only 9 kJ/mol higher, which is too little to be sure of its spin.", "ωB97M-V": 92.9, "PBE0-D3(BJ)": 88.7, "r²SCAN-D4": 97.0, "ωB97M(2)": 107.3, "CCSD(T)": 104.0}, {"member": "IrCp(CO)(thf)", "note": "In ωB97M-V the broken-symmetry singlet (a mixture of spins, with ⟨S²⟩ = 0.63 in ωB97M-V) of IrCp(CO) is only 8 kJ/mol higher, which is too little to be sure of its spin.", "ωB97M-V": 105.3, "PBE0-D3(BJ)": 97.1, "r²SCAN-D4": 94.2, "ωB97M(2)": 126.0, "CCSD(T)": 117.6}], "agreement": {"margin": 4.0, "all methods": {"on_each_member's_sign": {"agree": 3, "disagree": 0}, "on_each_pair's_order": {"agree": 2, "disagree": 0, "too_close_to_tell": 1}}, "PBE0-D3(BJ) against ωB97M-V": {"on_each_member's_sign": {"agree": 3, "disagree": 0}, "on_each_pair's_order": {"agree": 3, "disagree": 0}, "mean_difference": -6.43, "mean_absolute_difference_as_percent_of_the_mean_size": 7.9, "mean_absolute_difference_in_changes_between_members_as_percent_of_their_mean_size": 6.7}, "r²SCAN-D4 against ωB97M-V": {"on_each_member's_sign": {"agree": 3, "disagree": 0}, "on_each_pair's_order": {"agree": 2, "disagree": 0, "too_close_to_tell": 1}, "mean_difference": -3.53, "mean_absolute_difference_as_percent_of_the_mean_size": 7.7, "mean_absolute_difference_in_changes_between_members_as_percent_of_their_mean_size": 25.5}, "ωB97M(2) against ωB97M-V": {"on_each_member's_sign": {"agree": 3, "disagree": 0}, "on_each_pair's_order": {"agree": 3, "disagree": 0}, "mean_difference": 10.5, "mean_absolute_difference_as_percent_of_the_mean_size": 15.9, "mean_absolute_difference_in_changes_between_members_as_percent_of_their_mean_size": 40.8}, "CCSD(T) against ωB97M-V": {"on_each_member's_sign": {"agree": 2, "disagree": 0}, "on_each_pair's_order": {"agree": 1, "disagree": 0}, "mean_difference": 11.7, "mean_absolute_difference_as_percent_of_the_mean_size": 11.8, "mean_absolute_difference_in_changes_between_members_as_percent_of_their_mean_size": 9.7}}}, {"quantity": "the length of the bond that breaks, in Å", "methods_and_checks": ["Relaxed in PBE0-D3(BJ), in the DFT code. On 33 measured gas-phase bond lengths, PBE0-D3(BJ) is off by a mean of 0.009 Å (0.5%), and passes the marks that were set beforehand."], "members": [{"member": "CoCp(CO)(thf)", "PBE0-D3(BJ)": 2.18}, {"member": "RhCp(CO)(thf)", "PBE0-D3(BJ)": 2.154}, {"member": "IrCp(CO)(thf)", "PBE0-D3(BJ)": 2.136}]}]}